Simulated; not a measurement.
{"formula": "MgZnTe2", "space_group": "P3m1", "property": "Seebeck coefficient against doping and temperature", "of": {"carriers": "holes"}, "method": {"name": "Boltzmann equation at a constant relaxation time, on HSE06's bands with spin–orbit coupling, as our own script fitted them to its levels and r²SCAN's", "program": "The DFT code and BoltzTraP2 26.3.1", "known_error": "In our only tests with gaps over 1 eV in r²SCAN, on three oxides and TiCoSb, whose gaps reach 2.2 eV, it fell short of all 14 measured coefficients, typically by a third."}, "notes": ["BoltzTraP2 interpolated the bands from 86 k-points that symmetry leaves distinct, and misses further points near the edges by about 1 meV.", "Each mass is that of one parabolic band with as many holes and the same conductivity or Seebeck coefficient.", "The values without an axis are for grains of all orientations side by side.", "While one sign of carrier conducts, the coefficient depends on how the relaxation time changes with energy, and not on its length. The second set of values has scattering in proportion to the density of states, which in doped crystals missed measurements by more, nearly always falling short, and sometimes had the wrong sign.", "Doping only moves the Fermi level in the static crystal's bands, which is crude at 10²¹ per cm³. Phonon drag and polarons are left out, and whether the crystal can be so doped or so heated isn't calculated.", "The remaining notes are on the crystal's structure and ground state.", "The gap in r²SCAN+rVV10 is typically 20 to 30% too narrow, by our tests.", "With spin–orbit coupling a gap in r²SCAN+rVV10 is usually too narrow, so it needn't be nearer the real one than the gap without."], "caution": "The crystal's structure or ground state is in some doubt; see the notes after the results.", "values": {"net_doping_per_cm3": [1e+18, 1e+19, 1e+20, 1e+21], "seebeck_coefficient_microvolt_per_K": {"300 K": [428, 244, 120, 32], "600 K": [568, 374, 200, 64], "900 K": [637, 440, 252, 93]}, "seebeck_coefficient_with_scattering_by_density_of_states_microvolt_per_K": {"300 K": [334, 151, 55, 16], "600 K": [465, 272, 120, 33], "900 K": [544, 349, 173, 50]}, "seebeck_coefficient_by_axis_microvolt_per_K": {"a": {"300 K": [418, 233, 111, 33], "600 K": [557, 363, 193, 65], "900 K": [631, 434, 248, 95]}, "c": {"300 K": [494, 306, 150, 30], "600 K": [609, 412, 220, 61], "900 K": [657, 458, 262, 88]}}, "conductivity_over_relaxation_time_1e18_per_ohm_m_s": {"300 K": [0.047, 0.44, 3.5, 30], "600 K": [0.037, 0.36, 3.4, 29], "900 K": [0.034, 0.33, 3.2, 28]}, "conductivity_over_relaxation_time_by_axis_1e18_per_ohm_m_s": {"a": {"300 K": [0.06, 0.56, 4.0, 33], "600 K": [0.043, 0.43, 3.8, 32], "900 K": [0.038, 0.38, 3.6, 31]}, "c": {"300 K": [0.019, 0.2, 2.4, 25], "600 K": [0.024, 0.24, 2.5, 24], "900 K": [0.025, 0.25, 2.5, 23]}}, "fermi_level_below_the_valence_band_top_eV": {"300 K": [-0.06, 0.0, 0.1, 0.34], "600 K": [-0.2, -0.08, 0.07, 0.33], "900 K": [-0.36, -0.18, 0.02, 0.32]}, "conductivity_mass_in_electron_masses": {"300 K": [0.6, 0.65, 0.81, 0.93], "600 K": [0.77, 0.78, 0.83, 0.96], "900 K": [0.84, 0.84, 0.87, 1.0]}, "seebeck_mass_in_electron_masses": {"300 K": [0.6, 0.65, 0.97, 1.1], "600 K": [0.89, 0.91, 1.0, 1.1], "900 K": [1.0, 1.0, 1.1, 1.1]}, "highest_power_factor_over_relaxation_time_1e10_W_per_m_K2_s": {"300 K": 5.6, "600 K": 16, "900 K": 28}, "doping_at_that_power_factor_per_cm3": {"300 K": 2e+20, "600 K": 3e+20, "900 K": 4e+20}, "seebeck_coefficient_at_that_power_factor_microvolt_per_K": {"300 K": 88, "600 K": 126, "900 K": 143}, "with_a_coefficient_of_at_least_100_microvolt_per_K": {"highest_power_factor_over_relaxation_time_1e10_W_per_m_K2_s": {"300 K": 5.5}, "doping_at_that_power_factor_per_cm3": {"300 K": 2e+20}, "seebeck_coefficient_at_that_power_factor_microvolt_per_K": {"300 K": 101}}, "gap_of_these_bands_eV": 1.99}, "structure": {"cell": {"a": 4.411, "c": 7.3}, "sites": [["Mg", "1a", 0, 0, 0], ["Zn", "1b", "1/3", "2/3", 0.4986], ["Te", "1a", 0, 0, 0.3829], ["Te", "1b", "1/3", "2/3", 0.8605]], "relaxed_in": "r²SCAN+rVV10", "starting_structure": "a calculated one from the Alexandria database"}, "ground_state": {"method": "r²SCAN+rVV10", "program": "dft", "energy_above_hull_meV_per_atom": 27, "magnetic_order": "none"}, "notes_on_the_results": {"notes": ["The bands are r²SCAN's, corrected by a fit to HSE06's own levels at 49 k-points. Near the edges the fit misses a point that is left out of it by about 1 meV, on average.", "The bands have a gap of 1.99 eV, against a gap of 1.60 eV in r²SCAN with spin–orbit coupling.", "Within 0.3 eV of their top, the valence bands have maxima at Γ (one valley) and at Γ (one valley, 0.09 eV lower).", "The highest power factor is sought among the dopings of 10¹⁷ to 10²¹ per cm³ that give the coefficient the carriers' own sign, and leave the Fermi level within 0.5 eV of the gap. At 300 K its coefficient is under 100 μV/K in size, so the carriers' own conduction of heat would leave a poor thermoelectric.", "The remaining notes are on the crystal's structure and ground state.", "Another structure of this formula, one from Alexandria in space group I-42d, lies 11 meV per atom below the crystal."]}, "run_times": {"this_property": ["r²SCAN single point, 2 runs (4 atoms): 7 s (100 k-points) and 7 s (375 k-points) on 4 vCPUs (AMD EPYC).", "r²SCAN single point with band energies, 2 runs (4 atoms, 100 k-points): 6 s (bands at 7 k-points) and 8 s (bands at 68 k-points) on 4 vCPUs (AMD EPYC).", "r²SCAN+SOC single point with band energies, 5 runs (4 atoms, 100 k-points): from 16 s (bands at 18 k-points) to 41 s (bands at 44 k-points) on 4 vCPUs (Intel Xeon), summing to 2.2 min.", "Gaussian-process model of a hybrid's correction to the bands, 3 runs: 1 s each on 4 vCPUs (AMD EPYC), summing to 3 s.", "HSE06+SOC single point with band energies, 2 runs (4 atoms, 75 k-points, light settings): 1.7 min (bands at 16 k-points) and 2.3 min (bands at 21 k-points) on 16 vCPUs (Intel Xeon).", "BoltzTraP2, band interpolation and Boltzmann transport (4 atoms, 10 bands, 86 irreducible k-points): 15 s on 4 vCPUs (AMD EPYC).", "BoltzTraP2, band interpolation and search for valleys (4 atoms, 10 bands, 86 irreducible k-points): 11 s on 4 vCPUs (AMD EPYC).", "Together these used 77 vCPU-minutes."]}}